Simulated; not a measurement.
{"formula": "InAlP2", "space_group": "I-42d", "property": "spin–orbit splittings at the band edges", "method": {"name": "r²SCAN with spin–orbit coupling", "program": "dft", "known_error": "In our tests on 11 semiconductors with no atom heavier than tellurium, r²SCAN's split-off energies were typically 5% under the measured ones (in Carrier and Wei, arXiv:cond-mat/0403409), while its gaps are usually too narrow, and its spin splittings have had only one test against measurement (Sakano et al., arXiv:1205.3005)."}, "notes": ["The bands, and so the gap, were made self-consistent with spin–orbit coupling, with no atom moved.", "The remaining notes are on the crystal's structure and ground state.", "The gap in r²SCAN is typically 20 to 30% too narrow, by our tests."], "values": {"r²SCAN_gap_without_the_coupling_eV": 2.0, "r²SCAN_gap_with_the_coupling_eV": 1.98, "valence_top_at": "Γ", "conduction_bottom_at": "Γ", "valence_split_off_energy_eV": 0.078, "valence_spin_splitting_meV": 0, "valence_spin_splitting_coefficient_α_eV_Å": "under 0.05", "conduction_spin_splitting_meV": 1, "conduction_spin_splitting_coefficient_α_eV_Å": 0.11}, "measured": ["Measured on In0.5Al0.5P (zincblende random alloy, F-43m): smallest direct gap 2.6 eV (film, low-temperature optical absorption).", "Measured on Al0.5In0.5P (alloy, F-43m): smallest direct gap 2.69 eV (film, 5 K)."], "structure": {"cell": {"a": 5.691, "c": 11.327}, "sites": [["In", "4a", 0, 0, 0], ["Al", "4b", 0, 0, 0.5], ["P", "8d", 0.2773, 0.25, 0.125]], "relaxed_in": "r²SCAN", "starting_structure": "a calculated one from the Alexandria database"}, "ground_state": {"method": "r²SCAN", "program": "dft", "energy_above_hull_meV_per_atom": 0, "magnetic_order": "none"}, "notes_on_the_results": {"notes": ["Without the coupling, the valence edge at Γ has three levels within 31 meV. With it, the second pair of levels there lies 21 meV lower than the first, and the third 93 meV lower. That fits one threefold level which the crystal field has split, with a split-off energy of 78 meV, though the levels' orbitals weren't examined.", "Without the coupling, the conduction edge isn't a threefold level that lies clear of the other bands, so it gets no split-off energy.", "Spins at the valence edge: the band's two branches lie within 1 meV of each other. Near Γ they have no splitting that is linear in k, or one with a coefficient under 0.05 eV Å.", "Spins at the conduction edge: the band's two branches lie within 1 meV of each other. Near Γ they part by 2αk, with a linear coefficient α of 0.11 eV Å across [0 0 1] and next to nothing along it. The spins turn the opposite way to k as k goes round the point, in Dresselhaus's pattern. Their component along any one axis makes up at most 50% of their squared length, with each direction of k weighted by its splitting squared."]}, "run_times": {"this_property": ["r²SCAN+SOC single point with band energies (8 atoms, 75 k-points, with a search for the band edges): 44 s on 16 vCPUs (Intel Xeon)."]}}